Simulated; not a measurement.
{"formula": "RbF", "space_group": "Fm-3m", "property": "Seebeck coefficient against doping and temperature", "of": {"carriers": "electrons"}, "method": {"name": "Boltzmann equation at a constant relaxation time, on HSE06's bands with spin–orbit coupling, as our own script fitted them to its levels and r²SCAN's", "program": "The DFT code and BoltzTraP2 26.3.1", "known_error": "In our only tests with gaps over 1 eV in r²SCAN, on three oxides and TiCoSb, whose gaps reach 2.2 eV, it fell short of all 14 measured coefficients, typically by a third."}, "notes": ["BoltzTraP2 interpolated the bands from 177 k-points that symmetry leaves distinct, and misses further points near the edges by about 1 meV.", "Each mass is that of one parabolic band with as many electrons and the same conductivity or Seebeck coefficient.", "While one sign of carrier conducts, the coefficient depends on how the relaxation time changes with energy, and not on its length. The second set of values has scattering in proportion to the density of states, which in doped crystals missed measurements by more, nearly always falling short, and sometimes had the wrong sign.", "The highest power factor is sought among the dopings of 10¹⁷ to 10²¹ per cm³ that give the coefficient the carriers' own sign, and leave the Fermi level within 0.5 eV of the gap.", "Doping only moves the Fermi level in the static crystal's bands, which is crude at 10²¹ per cm³. Phonon drag and polarons are left out, and whether the crystal can be so doped or so heated isn't calculated.", "The remaining notes are on the crystal's structure and ground state.", "The gap of a halide in r²SCAN is typically 25 to 35% too narrow, by our tests."], "caution": "Some of these results are doubtful; see the notes after them.", "values": {"net_doping_per_cm3": [1e+18, 1e+19, 1e+20, 1e+21], "seebeck_coefficient_microvolt_per_K": {"300 K": [-398, -208, -65, null], "600 K": [-488, -292, -120, null], "900 K": [-541, -344, -161, null]}, "seebeck_coefficient_with_scattering_by_density_of_states_microvolt_per_K": {"300 K": [-350, -167, -43, null], "600 K": [-441, -247, -85, null], "900 K": [-493, -297, -121, null]}, "conductivity_over_relaxation_time_1e18_per_ohm_m_s": {"300 K": [0.058, 0.58, 5.7, null], "600 K": [0.057, 0.57, 5.6, null], "900 K": [0.056, 0.56, 5.5, null]}, "fermi_level_above_the_conduction_band_bottom_eV": {"300 K": [-0.05, 0.02, 0.16, null], "600 K": [-0.16, -0.04, 0.15, null], "900 K": [-0.29, -0.11, 0.12, null]}, "conductivity_mass_in_electron_masses": {"300 K": [0.48, 0.48, 0.5, null], "600 K": [0.49, 0.49, 0.5, null], "900 K": [0.5, 0.5, 0.51, null]}, "seebeck_mass_in_electron_masses": {"300 K": [0.48, 0.48, 0.48, null], "600 K": [0.48, 0.48, 0.48, null], "900 K": [0.48, 0.48, 0.49, null]}, "highest_power_factor_over_relaxation_time_1e10_W_per_m_K2_s": {"300 K": 2.9, "600 K": 8.1, "900 K": 15}, "doping_at_that_power_factor_per_cm3": {"300 K": 3e+19, "600 K": 8e+19, "900 K": 2e+20}, "seebeck_coefficient_at_that_power_factor_microvolt_per_K": {"300 K": -130, "600 K": -132, "900 K": -132}, "gap_of_these_bands_eV": 7.64}, "structure": {"cell": {"a": 5.635}, "sites": [["Rb", "4a", 0, 0, 0], ["F", "4b", 0.5, 0.5, 0.5]], "relaxed_in": "r²SCAN", "starting_structure": "a measured one from the Crystallography Open Database"}, "ground_state": {"method": "r²SCAN", "program": "dft", "energy_above_hull_meV_per_atom": 0, "magnetic_order": "none"}, "notes_on_the_results": {"notes": ["The bands are r²SCAN's, corrected by a fit to HSE06's own levels at 58 k-points. Near the edges the fit misses a point that is left out of it by about 1 meV, on average.", "The bands have a gap of 7.64 eV, against a gap of 6.37 eV in r²SCAN with spin–orbit coupling.", "Within 0.3 eV of their bottom, the conduction bands have minima at Γ (one valley).", "A null Seebeck coefficient at one doping is where the Fermi level would lie over 0.5 eV beyond the gap, which wasn't calculated."]}, "run_times": {"this_property": ["r²SCAN+SOC single point with band energies, 5 runs (2 atoms, 6×6×6 k-mesh): from 4 s (bands at 8 k-points) to 8 s (bands at 166 k-points) on 4 vCPUs, summing to 27 s.", "Gaussian-process model of a hybrid's correction to the bands, 3 runs: 1 to 2 s each on 4 vCPUs (AMD EPYC), summing to 4 s.", "HSE06+SOC single point with band energies, 2 runs (2 atoms, 5×5×5 k-mesh, light settings): 8 s (bands at 20 k-points) and 9 s (bands at 28 k-points) on 16 vCPUs (AMD EPYC).", "BoltzTraP2, band interpolation and Boltzmann transport (2 atoms, 4 bands, 177 irreducible k-points): 8 s on 4 vCPUs (AMD EPYC).", "BoltzTraP2, band interpolation and search for valleys (2 atoms, 4 bands, 177 irreducible k-points): 5 s on 4 vCPUs (AMD EPYC).", "Together these used 7.5 vCPU-minutes."]}}